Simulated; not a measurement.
{"formula": "BaCl2·2H2O", "space_group": "P2_1/c", "property": "a calculation that gave no result", "of": {"calculation": "Bader's analysis"}, "method": {"name": "Bader's analysis, for the crystal as relaxed in r²SCAN", "program": "dft"}, "notes": ["The remaining notes are on the crystal's structure and ground state.", "The gap in r²SCAN is typically 20 to 30% too narrow, by our tests."], "structure": {"cell": {"a": 6.718, "b": 10.926, "c": 9.68, "beta": 132.79}, "sites": [["Ba", "4e", 0.104, 0.2144, 0.1472], ["O", "4e", 0.3059, 0.1486, 0.5103], ["O", "4e", 0.4409, 0.6411, 0.5616], ["H", "4e", 0.2394, 0.0656, 0.4923], ["H", "4e", 0.4366, 0.6252, 0.4599], ["H", "4e", 0.4823, 0.562, 0.6237], ["H", "4e", 0.5034, 0.1378, 0.6024], ["Cl", "4e", 0.0743, 0.5812, 0.7099], ["Cl", "4e", 0.3392, 0.6036, 0.2001]], "relaxed_in": "r²SCAN", "starting_structure": "a measured one from the Crystallography Open Database"}, "ground_state": {"method": "r²SCAN", "program": "dft", "energy_above_hull_meV_per_atom": 0, "magnetic_order": "none"}, "notes_on_the_results": {"notes": ["The DFT code has no result, since this run didn't finish."]}, "run_times": {"this_calculation": ["r²SCAN single point with Bader charges, stopped by an error, 3 runs (36 atoms, 72 k-points): 69 s to 2.0 min each on 16 vCPUs (AMD EPYC), summing to 4.8 min."]}}